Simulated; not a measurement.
{"formula": "Ca(BH4)2", "space_group": "Fddd", "property": "relaxed structure and formation energy", "method": {"name": "r²SCAN", "program": "dft", "known_error": "On compounds other than oxides and halides in our tests, it missed measured formation enthalpies by 0.06 eV per atom and volumes by 1.6% on average. Its competing phases and elements may have used one too. Put on one zero, their energies agreed within 0.13 meV per atom in nine of ten, but about one magnetic run in fifty ended in another state."}, "notes": ["The hull is built from a list of measured and predicted phases of these elements, in the same method. Most of those were relaxed by a learned potential and then loosely by DFT, which in a few left the potential's cell as it was.", "The formation energy leaves out zero-point energy, which matters with so much hydrogen.", "A label such as H1 counts that element's sites, in the structure's order.", "The formation energy is relative to fcc Ca, α-rhombohedral B and H₂ molecules.", "The gap in r²SCAN is typically 20 to 30% too narrow, by our tests."], "structure": {"origin_choice": 2, "cell": {"a": 7.351, "b": 8.746, "c": 12.969}, "sites": [["Ca", "8a", 0.125, 0.125, 0.125], ["B", "16g", 0.125, 0.125, 0.3487], ["H", "32h", 0.0119, 0.3719, 0.205], ["H", "32h", 0.1108, 0.0126, 0.4031]], "relaxed_in": "r²SCAN", "before_relaxation": {"source": "a calculated one from the Materials Project", "space_group": "Fdd2", "cell": {"a": 7.681, "b": 13.108, "c": 8.707}, "sites": [["Ca", "8a", 0, 0, 0], ["B", "16b", 0.0072, 0.221, 0.9989], ["H", "16b", 0.0158, 0.2564, 0.8684], ["H", "16b", 0.0192, 0.2922, 0.0886], ["H", "16b", 0.1173, 0.4134, 0.259], ["H", "16b", 0.1201, 0.0739, 0.2755]]}}, "values": {"formation_energy_eV_per_atom": -0.405, "energy_above_hull_meV_per_atom": 0, "cohesive_energy_eV_per_atom": 3.42, "band_gap_eV": 5.38, "gap_is_direct": true, "least_direct_gap_eV": 5.38, "density_g_per_cm3": 1.11, "volume_Å3_per_atom": 9.48, "magnetic_order": "none", "dimensions_of_bonding": 3, "is_polar": false, "nearest_neighbours_Å": {"B–H": 1.21, "Ca–H": 2.31}, "neighbours": {"Ca": "12 H (4 at 2.31, 4 at 2.42 and 4 at 2.54 Å)", "B": "4 H (2 at 1.21 and 2 at 1.22 Å)", "H1": "1 B at 1.22 Å and 2 Ca at 2.42 and 2.54 Å", "H2": "1 B at 1.21 Å and 1 Ca at 2.31 Å"}, "lowest_mixture_of_other_formulas": [{"formula": "H2", "share_of_atoms": 0.394}, {"formula": "CaB12H12", "space_group": "C2/c", "share_of_atoms": 0.379, "formation_energy_eV_per_atom": -0.361, "structure_is_from": "the Materials Project"}, {"formula": "CaH2", "space_group": "Pnma", "share_of_atoms": 0.227, "formation_energy_eV_per_atom": -0.673, "structure_is_from": "the Materials Project"}], "energy_above_that_mixture_meV_per_atom": -115}, "measured": ["Measured on Ca(BH4)2 (phase not stated): density 1.069 g/cm³."], "notes_on_the_results": {"notes": ["DFT reaches this structure both by itself and after a learned potential has taken the relaxation's first steps. No distortion of lower symmetry was looked for, except any that an order of spins or orbitals brings, so the crystal may be unstable against one.", "The crystal's relaxation began in space group Fdd2 with 22 atoms in the primitive cell, and ended within 0.03 Å of the higher symmetry of space group Fddd.", "Through its 12 H, Ca shares edges with 4 Ca and 6 B. Through its 4 H, B shares edges with 3 Ca.", "Another structure of this formula, one from the Materials Project in space group Fdd2, is level with the crystal, and has nearly the same volume.", "The relaxed crystal is itself among the listed phases, one from the Materials Project, and the Materials Project or the COD lists a sample in that entry's space group, which needn't be the relaxed crystal's.", "No moments survive from a start with parallel spins.", "The band gap is direct, at Γ."]}, "run_times": {"relaxation_and_ground_state": ["r²SCAN single point, 2 runs (22 atoms, 45 k-points, spin-polarised): 11 to 12 s each on 4 vCPUs (AMD EPYC).", "r²SCAN relaxation, 2 runs (22 atoms): 11 s (32 k-points, 5 steps) and 15 s (45 k-points, 7 steps) on 4 vCPUs (AMD EPYC).", "r²SCAN relaxation (22 atoms, 189 k-points, 2 steps): 8 s on 16 vCPUs (AMD EPYC).", "r²SCAN single point with band energies (22 atoms, 45 k-points, bands at 67 k-points): 10 s on 16 vCPUs (AMD EPYC).", "r²SCAN single point with band energies (22 atoms, 45 k-points, bands at 4 k-points): 8 s on 4 vCPUs (AMD EPYC).", "Together these used 8.6 vCPU-minutes."]}}